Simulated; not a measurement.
{"formula": "La2TiP2N6", "space_group": "R-3m", "property": "band gap", "method": {"name": "HSE06, without phonons or spin–orbit coupling, but for the values that name the coupling", "program": "dft", "known_error": "In our tests on 150 semiconductors to which it gave 1 to 4 eV, HSE06 missed the measured gap by 0.3 eV on average, and was up to about 1 eV too narrow in ionic ones."}, "notes": ["Coordinates of k are in the reciprocal axes of the conventional cell."], "structure": {"cell": {"a": 5.511, "c": 15.891}, "sites": [["La", "6c", 0, 0, 0.2294], ["Ti", "3a", 0, 0, 0], ["P", "6c", 0, 0, 0.4345], ["N", "18h", 0.1645, 0.8355, 0.5885]], "relaxed_in": "r²SCAN", "starting_structure": "a calculated one from the Alexandria database"}, "values": {"band_gap_eV": 1.95, "gap_type": "indirect", "valence_top_at": "zone-boundary point k = (0, 0, 1.5)", "conduction_bottom_at": "Γ", "least_direct_gap_eV": 2.29, "least_direct_gap_at": "zone-boundary point k = (0, 0, 1.5)", "band_gap_with_spin_orbit_eV": 1.95}, "ground_state": {"method": "r²SCAN", "program": "dft", "energy_above_hull_meV_per_atom": 80, "band_gap_eV": 1.15, "magnetic_order": "none"}, "notes_on_the_results": {"notes": ["Spin–orbit coupling doesn't change the gap in r²SCAN on this structure, and so is taken not to change HSE06's."]}, "run_times": {"this_property": ["HSE06 single point with band energies (11 atoms, 100 k-points, bands at 2 k-points): 16 s on 16 vCPUs (AMD EPYC).", "r²SCAN+SOC single point with band energies (11 atoms, 4×4×4 k-mesh, with a search for the band edges over many further k-points): 9 s on 16 vCPUs (AMD EPYC).", "Together these used 6.7 vCPU-minutes.", "Of these, the runs added for a study of the band edges with spin–orbit coupling (methods run: r²SCAN+SOC) used 2.4 vCPU-minutes.", "A calculation may also rest on runs that weren't added for it."]}}